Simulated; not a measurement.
{"formula": "InPS4", "space_group": "C2/m", "property": "electronic permittivity and Born charges", "method": {"name": "HSE06 perturbation theory, with the ions held, on the structure from r²SCAN+rVV10", "program": "dft", "known_error": "In our tests of HSE06 on 19 crystals without moments, the electronic permittivity was typically 2% from the measured one, and at worst 35% too low."}, "notes": ["The indices and the reflectance, at normal incidence, hold well below the gap and above the vibrations, and the polarisability is by Clausius and Mossotti's relation. A single permittivity is a mean over directions, and the single index and the reflectance follow from the mean electronic permittivity. The principal indices are listed lowest first, and the birefringence is their spread.", "Tensors have x along a and y in the plane of a and b, and a Born tensor is that of the atom at its site's listed position, with a row for each direction of the field. An element's sites are numbered in the structure's order.", "The structure's stability wasn't tested in HSE06.", "The remaining notes are on the crystal's structure and ground state.", "The gap in r²SCAN+rVV10 is typically 20 to 30% too narrow, by our tests."], "caution": "The crystal's structure or ground state is in some doubt; see the notes after the results.", "structure": {"cell": {"a": 11.18, "b": 8.024, "c": 6.104, "beta": 93.38}, "sites": [["In", "4g", 0, 0.2462, 0], ["P", "4i", 0.2004, 0, 0.829], ["S", "4i", 0.1488, 0, 0.1489], ["S", "4i", 0.3855, 0, 0.7899], ["S", "8j", 0.1366, 0.2129, 0.6838]], "relaxed_in": "r²SCAN+rVV10", "starting_structure": "a calculated one from the Open Quantum Materials Database"}, "values": {"electronic_permittivity": 5.37, "refractive_index": 2.32, "principal_refractive_indices": [2.089, 2.376, 2.471], "birefringence": 0.382, "reflectance_below_the_gap": 0.158, "electronic_polarisability_Å3_per_formula_unit": 19.3, "electronic_permittivity_tensor": [[6.09, 0, -0.19], [0, 5.64, 0], [-0.19, 0, 4.38]], "born_charges_e": [{"site": "In", "mean": 3.37, "tensor": [[3.98, 0, 0], [0, 4.11, 0], [-0.36, 0, 2.02]]}, {"site": "P", "mean": 2.62, "tensor": [[3.66, 0, -0.76], [0, 2.89, 0], [0.03, 0, 1.31]]}, {"site": "S1", "mean": -1.31, "tensor": [[-1.56, 0, 0.63], [0, -1.4, 0], [0.38, 0, -0.98]]}, {"site": "S2", "mean": -1.93, "tensor": [[-3.21, 0, -0.3], [0, -1.86, 0], [-0.28, 0, -0.73]]}, {"site": "S3", "mean": -1.37, "tensor": [[-1.44, 0.65, 0.21], [0.66, -1.87, 0.14], [0.12, 0.11, -0.81]]}]}, "measured": ["Measured on InPS4 (I-4): refractive index 2.3495 (at 643.8 nm, in the basal plane).", "Measured on InPS4 (I-4): refractive index 2.4518 (at 577 nm, along c).", "Measured on InPS4 (I-4): refractive index 2.3784 (at 577 nm, in the basal plane)."], "ground_state": {"method": "r²SCAN+rVV10", "program": "dft", "energy_above_hull_meV_per_atom": 13, "magnetic_order": "none"}, "notes_on_the_results": {"notes": ["Light that passes straight through the layers has indices of 2.376 and 2.465, which differ by 0.090.", "The remaining notes are on the crystal's structure and ground state.", "Another structure of this formula, a measured one (COD 2106498) in space group I-4, lies 12 meV per atom below the crystal."]}, "run_times": {"this_property": ["HSE06 single point (12 atoms, 18 k-points): 16 s on 16 vCPUs (Intel Xeon).", "HSE06 DFPT permittivity and Born charges with their ground state (12 atoms, 18 k-points, further k-points of its own for the field's response): 7.6 min on 16 vCPUs (Intel Xeon).", "Together these used 2.1 vCPU-hours."]}}